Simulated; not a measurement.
{"material": "amorphous As₂₅Te₄₉Se₂₆", "nominal_atomic_percent": {"As": 25.0, "Se": 26.0, "Te": 49.0}, "how_its_cells_were_made": "A learned potential (a NEP) cooled 6 melts of about 100 atoms (starting temperature 1200 K) at 0.7 K/ps, under 0.3 GPa, and another, PET-MAD, annealed them. VASP, in r²SCAN+rVV10 without spin, then relaxed each glass's atoms and volume at 0 K. The melts were cooled under a load, which was chosen to bring six trial glasses near their measured densities. So fast a quench leaves more disorder than a real glass has, and the composition may really crystallise or unmix.", "cell": "Number 2 of 6. One cell's values scatter about the glass's.", "atoms_in_the_cell": {"As": 26, "Se": 27, "Te": 51}, "structure": {"method": "A learned potential's quench, last relaxed in r²SCAN+rVV10 by our DFT code.", "cubic_cell_side_angstrom": 14.982, "positions_angstrom": {"As": [[8.86, 5.66, 11.35], [1.51, 12.73, 12.61], [9.78, 4.82, 6.06], [11.62, 5.64, 14.38], [1.53, 7.89, 12.21], [12.99, 13.95, 6.52], [14.57, 3.01, 12.5], [10.07, 11.52, 0.14], [14.0, 1.94, 4.56], [4.89, 9.63, 0.81], [1.84, 14.84, 8.66], [5.0, 6.9, 11.54], [5.66, 6.31, 8.07], [6.98, 0.54, 13.87], [5.09, 12.35, 13.18], [3.22, 6.42, 0.03], [8.67, 6.55, 2.75], [1.65, 0.15, 13.25], [14.86, 4.9, 1.82], [10.91, 1.99, 7.96], [6.12, 3.14, 10.33], [3.77, 13.02, 5.73], [3.84, 12.55, 3.26], [4.17, 0.74, 4.94], [3.95, 3.03, 13.18], [8.43, 9.6, 0.61]], "Se": [[6.59, 13.31, 14.85], [6.68, 7.56, 9.88], [3.02, 12.31, 14.47], [2.03, 8.49, 14.5], [3.22, 13.23, 9.8], [10.77, 14.93, 6.59], [13.62, 10.21, 4.91], [3.83, 0.68, 12.45], [12.05, 10.81, 1.27], [3.89, 5.28, 10.26], [5.4, 7.27, 0.66], [1.59, 3.82, 13.6], [12.85, 1.45, 9.25], [0.76, 0.8, 3.37], [14.46, 4.27, 4.13], [4.16, 14.88, 2.66], [0.06, 9.68, 11.68], [5.77, 10.07, 13.57], [11.89, 3.81, 6.73], [0.3, 1.0, 11.43], [10.03, 8.37, 1.91], [6.76, 10.3, 2.2], [1.65, 6.61, 6.14], [3.45, 8.86, 11.0], [7.02, 4.4, 12.24], [13.88, 6.57, 14.16], [8.48, 7.21, 13.13]], "Te": [[11.54, 12.81, 12.14], [6.9, 12.96, 4.98], [14.25, 12.77, 14.02], [10.72, 8.56, 13.06], [9.51, 12.39, 4.28], [9.63, 1.59, 4.09], [3.8, 1.54, 8.12], [11.12, 4.29, 12.16], [13.11, 6.17, 10.25], [5.82, 10.7, 8.42], [9.52, 13.54, 1.76], [1.24, 9.85, 4.1], [9.95, 6.96, 7.67], [5.47, 13.36, 8.56], [4.81, 7.3, 4.62], [13.75, 1.59, 14.83], [1.24, 2.18, 1.18], [7.16, 7.53, 6.22], [4.61, 3.24, 0.64], [10.57, 9.52, 10.47], [11.15, 0.52, 12.21], [7.11, 4.08, 8.11], [8.23, 1.52, 10.04], [13.76, 8.4, 8.54], [2.57, 7.67, 8.65], [1.31, 13.65, 6.34], [0.37, 4.6, 9.94], [9.53, 1.11, 14.41], [14.06, 6.91, 6.24], [7.2, 14.43, 11.49], [10.26, 10.95, 7.49], [12.66, 12.02, 8.25], [3.79, 10.35, 6.32], [13.54, 7.25, 1.62], [10.91, 5.68, 3.85], [13.65, 10.05, 14.03], [9.09, 11.87, 10.96], [14.77, 2.68, 7.98], [2.65, 3.91, 6.92], [1.34, 10.03, 7.86], [12.08, 3.53, 0.99], [12.88, 12.5, 4.19], [2.2, 6.19, 2.49], [10.69, 8.82, 5.7], [12.12, 0.82, 3.06], [1.35, 11.99, 2.47], [7.87, 2.5, 2.08], [8.57, 4.84, 0.7], [5.74, 4.77, 3.97], [3.37, 3.34, 4.06], [6.7, 0.66, 5.73]]}}, "density": {"method": "The volume that VASP's r²SCAN+rVV10 gave after the learned potential's quench.", "known_error": "It was about 4% under the measured density in 32 chalcogenide glasses and films.", "g_per_cm3": 5.23}, "thermal_conductivity": {"method": "Calculated by the harmonic theory of Allen and Feldman, in r²SCAN+rVV10 without spin, by our plane-wave PAW DFT code. That relaxed the cell's atoms again at its volume, to 0.003 eV/Å, and found its force constants by perturbation theory, at 300 eV and Γ. They were interpolated to 4×4×4 wavevectors, with the long-ranged forces of the Born charges. A mode's diffusivity sums its couplings to the others by the heat flux, and we gave that sum's delta function a Gaussian's standard deviation of 0.29 meV, which is four spacings of the lower half of the modes. The modes have Bose–Einstein statistics, and the structure is frozen at every temperature. Anharmonicity, the long free paths of sound waves, any electrons' heat and a film's interfaces are left out.", "known_error": "It usually reads low, and it failed its check on changes. For about 35 chalcogenide glasses and films at room temperature, it gave a median of about 0.75 of the measured value, and 0.6 to 1.15 for eight in ten. Most bulk selenides read about 0.7, as did Ge₂Sb₂Te₅, the best-measured film, while one laboratory's films and two Te-rich glasses mostly read high. It followed the changes among bulk Ge–Ga–Se glasses, but among like tellurides it did worse than assuming none. Other temperatures are unchecked, and many such glasses soften or crystallise below 600 K.", "at_300_k_w_per_m_k": 0.135, "along_x_y_and_z_at_300_k_w_per_m_k": [0.136, 0.142, 0.126], "by_temperature_w_per_m_k": {"100 K": 0.127, "150 K": 0.132, "200 K": 0.133, "250 K": 0.134, "300 K": 0.135, "400 K": 0.135, "500 K": 0.136, "600 K": 0.136}}, "dielectric_response": {"method": "Perturbation theory in r²SCAN+rVV10 by our DFT code, on one shifted k-point, with the ions' part from the harmonic modes at Γ. One soft mode can dominate that part in a cell.", "known_error": "These weren't checked against measurements, and defect levels in a quenched cell's gap can inflate them. In 99 chalcogenide cells the electronic constant was a median 6% above that of a method in VASP, and the static one 9%. In this cell, the program warned that the k-points may be too few for this response.", "electronic_dielectric_constant": 15.8, "static_dielectric_constant": 28.2, "mean_born_charges_e": {"As": 1.56, "Se": -1.41, "Te": -0.05}}, "run_times": ["r²SCAN+rVV10 relaxation, perturbation theory with a field and Allen–Feldman sums in our DFT code (104 atoms): 3,719 s on 16 vCPUs (AMD EPYC)."]}